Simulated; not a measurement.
{"formula": "Ca3Au4P2", "space_group": "C2/m", "property": "relaxed structure and formation energy", "method": {"name": "r²SCAN", "program": "our DFT code", "known_error": "On compounds other than oxides and halides in our tests, it missed measured formation enthalpies by 0.06 eV per atom and volumes by 1.6% on average. Its competing phases and elements may have used any of our builds. Put on one zero, their energies agreed within 0.13 meV per atom in nine of ten, but about one magnetic run in fifty ended in another state."}, "notes": ["A learned potential took the relaxation's first steps, and DFT finished it. No distortion of lower symmetry was looked for, except any that an order of spins or orbitals brings, so the crystal may be unstable against one.", "The values with spin–orbit coupling rest on a further run, with no atom moved. All the others leave it out. In our tests on six compounds, our DFT code and VASP differed by 0.01 eV per atom on average in the coupling's effect on the formation energy.", "The hull is built from a list of measured and predicted phases of these elements, in the same method. Most of those were relaxed by a learned potential and then loosely by DFT, which in a few left the potential's cell as it was.", "In our tests the cohesive energies of 22 transition metals missed by 0.4 eV per atom on average, and a compound carries its elements' errors in proportion.", "The states at the Fermi level are averaged over about 0.1 eV.", "A label such as Ca1 counts that element's sites, in the structure's order.", "The formation energy is relative to fcc Ca, fcc Au and black P (measured enthalpies usually start from red P or else from white P, which lies higher).", "Our list of phases has no other structure of this formula, so none was compared."], "values": {"formation_energy_eV_per_atom": -0.915, "energy_above_hull_meV_per_atom": 15, "cohesive_energy_eV_per_atom": 3.88, "band_gap_eV": 0.0, "states_at_fermi_level_per_eV_per_atom": 0.17, "unenhanced_sommerfeld_coefficient_mJ_per_K2_per_mol_of_atoms": 0.4, "density_g_per_cm3": 8.37, "volume_Å3_per_atom": 21.38, "magnetic_order": "none", "formation_energy_with_spin_orbit_eV_per_atom": -0.926, "band_gap_with_spin_orbit_eV": 0.0, "states_at_fermi_level_with_spin_orbit_per_eV_per_atom": 0.17, "dimensions_of_bonding": 3, "is_polar": false, "nearest_neighbours_Å": {"Au–P": 2.44, "Ca–Au": 3.09, "Ca–P": 3.09}, "neighbours": {"Ca1": "8 Au (2 at 3.09, 4 at 3.13 and 2 at 3.32 Å) and 4 P at 3.18 Å", "Ca2": "4 P (1 at 3.09, 1 at 3.18 and 2 at 3.20 Å) and 7 Au at 3.13 to 3.20 Å", "Au1": "2 P at 2.44 Å (125° apart), 1 Au at 2.77 Å and 6 Ca at 3.09 to 3.20 Å", "Au2": "1 P at 2.46 Å, 2 Au at 2.72 Å and 5 Ca (4 at 3.13 and 1 at 3.32 Å)", "P": "3 Au (2 at 2.44 and 1 at 2.46 Å) and 6 Ca (1 at 3.09, 3 at 3.18 and 2 at 3.20 Å)"}, "shortest_distances_of_other_pairs_Å": {"Ca–Ca": 3.75}, "lowest_mixture_of_other_formulas": [{"formula": "CaAuP", "space_group": "P6_3/mmc", "share_of_atoms": 0.667, "formation_energy_eV_per_atom": -1.014, "structure_is_from": "the Materials Project"}, {"formula": "CaAu2", "space_group": "Imma", "share_of_atoms": 0.333, "formation_energy_eV_per_atom": -0.763, "structure_is_from": "the Materials Project"}], "energy_above_that_mixture_meV_per_atom": 15}, "structure": {"cell": {"a": 10.862, "b": 4.331, "c": 8.636, "beta": 108.68}, "sites": [["Ca", "2a", 0, 0, 0], ["Ca", "4i", 0.3336, 0, 0.3448], ["Au", "4i", 0.0517, 0, 0.373], ["Au", "4i", 0.2811, 0, 0.9253], ["P", "4i", 0.3945, 0, 0.7197]], "relaxed_in": "r²SCAN", "before_relaxation": {"source": "a calculated one from the Alexandria database", "space_group": "C2/m", "cell": {"a": 10.946, "b": 4.362, "c": 8.721, "beta": 109.05}, "sites": [["Ca", "2a", 0, 0, 0], ["Ca", "4i", 0.333, 0, 0.3464], ["Au", "4i", 0.0505, 0, 0.3723], ["Au", "4i", 0.2811, 0, 0.9241], ["P", "4i", 0.3948, 0, 0.7201]]}}, "notes_on_the_results": {"notes": ["Through its 4 P, each Ca shares edges with 4 Ca, and corners with 12 Ca (Ca–P–Ca 85 to 135°). That count leaves out Au.", "The relaxed crystal is itself among the listed phases, one from Alexandria.", "No lower state came from starting with parallel spins."]}, "run_times": {"relaxation_and_ground_state": ["The learned potential PET-MAD, first guess at the structure, which DFT may not use (9 atoms): 12 s on 4 vCPUs (AMD EPYC).", "Our DFT code, r²SCAN single point, 2 runs (9 atoms): 12 s (60 k-points, spin-polarised) and 13 s (192 k-points, light settings) on 4 vCPUs (AMD EPYC).", "Our DFT code, r²SCAN single point, 3 runs (9 atoms): from 7 s (192 k-points, spin-polarised, light settings) to 11 s (480 k-points) on 16 vCPUs (AMD EPYC), summing to 25 s.", "Our DFT code, r²SCAN relaxation (9 atoms, 240 k-points, 6 steps): 14 s on 16 vCPUs (AMD EPYC).", "Our DFT code, r²SCAN single point with band energies (9 atoms, 240 k-points, bands at 346 k-points): 22 s on 16 vCPUs (AMD EPYC).", "Our DFT code, r²SCAN single point with density of states (9 atoms, 98 k-points, 784-point k-mesh for the density of states): 14 s on 16 vCPUs (AMD EPYC).", "Our DFT code, r²SCAN+SOC single point with density of states (9 atoms, 98 k-points, 784-point k-mesh for the density of states): 45 s on 16 vCPUs (AMD EPYC).", "Together these used 34 vCPU-minutes."]}}